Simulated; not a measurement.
{"formula": "MoS1.872O0.128", "space_group": "R3m", "property": "random alloy", "of": {"alloy": "Mo(S1-xOx)2", "x": 0.064}, "method": {"name": "r²SCAN+rVV10 on a special quasirandom cell of 117 atoms, at 0 K and without the entropy of mixing; the gap is HSE06's without spin–orbit coupling, self-consistent on one k-point, plus what a dense mesh adds in the end members, and with degenerate band edges averaged", "program": "The DFT code, and icet 4.0 for the arrangement", "known_error": "In our tests on 150 semiconductors to which it gave 1 to 4 eV, HSE06 missed the measured gap by 0.3 eV on average, and was up to about 1 eV too narrow in ionic ones."}, "notes": ["A point with no name holds a band edge of an end member, and in the alloy may lie on a valley's slope.", "In our tests two codes' mixing energies differed by up to 1.3 meV per atom, which here would be 0.03 eV in the interaction parameter.", "The cell holds only 5 O atoms, so it is a rough stand-in for a random alloy, above all for the bowing.", "The distances are means over each shared site's 3 nearest atoms.", "O is spread evenly over 2 kinds of site, though real atoms may prefer one.", "The formation energy is relative to bcc Mo, orthorhombic S₈ and O₂ molecules.", "Coordinates of k are in the reciprocal axes of the conventional cell."], "structure": {"cell": {"a": 3.147, "c": 18.655}, "sites": [["Mo", "3a", 0, 0, 0], [{"S": 0.936, "O": 0.064}, "3a", 0, 0, 0.2514], [{"S": 0.936, "O": 0.064}, "3a", 0, 0, 0.4159]], "relaxed_in": "r²SCAN+rVV10", "starting_structure": "one between the relaxed MoS2 and MoO2, both begun in the structure of MoS2, which is a measured one from the Crystallography Open Database"}, "values": {"band_gap_eV": 1.43, "band_gap_with_spin_orbit_eV": 1.43, "gap_type": "indirect", "valence_top_at": "zone-boundary point k = (0, 0, 1.5)", "conduction_bottom_at": "near k = (0.33, 0.33, 0)", "least_direct_gap_at_the_points_calculated_eV": 2.17, "gaps_to_the_conduction_edge_at_other_points_eV": {"near k = (0.18, 0.18, 0)": 1.57}, "bowing_at_this_x_eV": -0.43, "end_members_gaps_in_this_structure_eV": {"MoS2": 1.42, "MoO2": 1.14}, "mixing_energy_meV_per_atom": 15.6, "interaction_parameter_eV_per_shared_site": 0.389, "formation_energy_eV_per_atom": -1.045, "density_g_per_cm3": 4.92, "volume_Å3_per_atom": 17.78, "volume_above_vegards_law_percent": 1.4, "mean_nearest_neighbour_distances_Å": {"Mo–S": 2.4, "Mo–O": 2.06}}, "ground_state": {"method": "r²SCAN+rVV10", "program": "dft", "energy_above_hull_meV_per_atom": 21}, "notes_on_the_results": {"notes": ["Among measured and predicted phases the hull is of MoS2 (P6_3/mmc) and MoO2 (P2_1/c), and lies 5 meV per atom below the end members in this structure, from which the mixing energy is taken.", "The structure is the supercell's average, in MoS2's symmetry, and the atoms lie up to 0.50 Å from its sites. A learned potential took the relaxation's first steps, and DFT finished it."]}, "run_times": {"this_property": ["r²SCAN+rVV10 single point, 2 runs (3 atoms): 3 s (196 k-points, spin-polarised) and 9 s (312 k-points) on 4 vCPUs (AMD EPYC).", "r²SCAN+rVV10 relaxation, 2 runs (3 atoms): 4 s (196 k-points, 8 steps) and 4 s (722 k-points, 3 steps) on 4 vCPUs (AMD EPYC).", "r²SCAN+rVV10 single point with band energies, 3 runs (3 atoms): from 3 s (196 k-points, bands at 38 k-points) to 5 s (39 k-points, bands at 3 k-points) on 4 vCPUs (AMD EPYC), summing to 12 s.", "The learned potential PET-MAD, first guess at the structure, which DFT may not use (3 atoms): 14 s on 4 vCPUs (AMD EPYC).", "r²SCAN+rVV10 single point, 8 runs: from 4 s (3 atoms, 432 k-points, light settings) to 12 s (3 atoms, 312 k-points) on 4 vCPUs (Intel Xeon), summing to 61 s.", "r²SCAN+rVV10 relaxation, 5 runs (3 atoms): from 7 s (500 k-points, 3 steps) to 13 s (1,323 k-points, 2 steps) on 4 vCPUs (Intel Xeon), summing to 47 s.", "r²SCAN+rVV10 relaxation (117 atoms, 2×2×2 k-mesh, 6 steps): 82 s on 16 vCPUs (AMD EPYC).", "r²SCAN+rVV10 single point with band energies, 4 runs (3 atoms): from 5 s (784 k-points, bands at 25 k-points) to 13 s (784 k-points, bands at 398 k-points) on 4 vCPUs (Intel Xeon), summing to 30 s.", "r²SCAN+rVV10 single point with band energies (117 atoms, 1 k-point, bands at 7 k-points): 29 s on 16 vCPUs (AMD EPYC).", "The learned potential PET-MAD, relaxations of the shaken end members, with the choice of their supercell (117 atoms): 57 s on 4 vCPUs (AMD EPYC).", "HSE06 single point with band energies, 2 runs (3 atoms, bands at 3 k-points): 8 s (432 k-points) and 8 s (39 k-points) on 16 vCPUs (AMD EPYC).", "HSE06 single point with band energies, 2 runs (3 atoms, bands at 3 k-points): 7 s (39 k-points) and 23 s (500 k-points) on 16 vCPUs (Intel Xeon).", "icet and the learned potential PET-MAD, search for a special quasirandom structure, and its relaxation to start DFT from (117 atoms): 1.9 min on 4 vCPUs (AMD EPYC).", "r²SCAN+rVV10+SOC single point with band energies (3 atoms, 39 k-points, bands at 3 k-points): 5 s on 4 vCPUs (AMD EPYC).", "r²SCAN+rVV10+SOC single point with band energies (3 atoms, 39 k-points, bands at 3 k-points): 11 s on 4 vCPUs (Intel Xeon).", "HSE06 single point with unfolded bands (117 atoms, 1 k-point, bands at 3 k-points): 40 min on 32 vCPUs (Intel Xeon).", "Together these used 22 vCPU-hours.", "Its runs, timed or not, include those on its pure end members."]}}